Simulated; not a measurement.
{"formula": "Nb5GaSi2", "space_group": "I4/mcm", "property": "optical response and colour of a metal", "method": {"name": "r²SCAN", "program": "dft", "known_error": "In our tests on 21 metals, its reflectance near 633 nm missed the measured one by 4 percentage points in the median, but by 19 to 28 in copper, TiN and AuAl₂, and in an earlier test by 38 in VN."}, "notes": ["The spectrum is that of independent particles, without local fields or spin–orbit coupling. The free electrons' damping isn't calculated, but taken as 0.1 eV. The transitions between bands are smeared by 0.1 eV, and their lifetimes, which would smooth peaks and dips, are left out.", "A reflectance is a flat surface's at normal incidence, and the colour is that of its mirror reflection in daylight. They and ε are means over polarisations. The film is free-standing and has that mean ε, and the sunlight is AM1.5G. The sphere is far smaller than the wavelength, and a value for a range is a mean over photon energy.", "The lowest plasmon is taken as the first energy at which ε₁ rises through zero with an ε₂ under 2, or under 5 if that zero is sharp. The strongest peak of energy loss can lie far higher. Over 8 eV ε₁ often grazes zero, so the plasmon can be many eV wide, and another zero could have counted. Its energy hasn't been tested against measurement."], "caution": "The crystal's structure or ground state is in some doubt; see the notes after the results.", "structure": {"cell": {"a": 6.638, "c": 11.908}, "sites": [["Nb", "4c", 0, 0, 0], ["Nb", "16l", 0.1657, 0.6657, 0.1478], ["Ga", "4a", 0, 0, 0.25], ["Si", "8h", 0.3712, 0.8712, 0]], "relaxed_in": "r²SCAN", "starting_structure": "a calculated one from the Alexandria database"}, "values": {"unscreened_plasma_energy_of_free_electrons_eV": 2.7, "least_unscreened_plasma_energy_over_polarisations_eV": 2.61, "polarisation_of_plasmon_and_onset": "none, as they are those of the mean ε", "lowest_plasmon_eV": 19.64, "interband_onset_eV": null, "reflectance_percent": {"450 nm": 50, "550 nm": 50, "633 nm": 52, "650 nm": 53}, "permittivity_at_633_nm": {"ε1": 3.3, "ε2": 21}, "interband_ε2": {"0.5 eV": 70, "0.75 eV": 50, "1 eV": 44, "1.25 eV": 34, "1.5 eV": 26, "2 eV": 21, "3 eV": 17, "5 eV": 11}, "colour_CIELAB": {"L*": 76, "a*": 1, "b*": 1, "C*": 1}, "sunlight_absorbed_by_an_opaque_piece_percent": 44, "daylight_through_a_10_nm_film_percent": 22, "width_of_hyperbolic_range_eV": 0.0, "absorption_of_a_small_sphere_in_water_um2_per_um3": {"400 to 700 nm": 12, "700 to 1350 nm": 4.7}, "mean_interband_ε2_from_800_to_2500_nm": 43}, "ground_state": {"method": "r²SCAN", "program": "dft", "energy_above_hull_meV_per_atom": 0, "magnetic_order": "none"}, "notes_on_the_results": {"notes": ["The free electrons' plasma energy is 2.70 eV (2.6 across c and 2.9 along c). The mean ε₁ first rises through zero at 0.56 eV, but with an ε₂ of 67 that is too damped to count as a plasmon. The lowest zero that is sharp, or has little loss, is the plasmon at 19.64 eV.", "The mean ε₂ of the transitions between bands is already over 1 at 0.3 eV, the lowest energy that is looked at, so no onset is given. A clear window, in which it stays under 1 just above the plasmon, is looked for only where the plasmon lies under 5 eV.", "The absorption of a small sphere of it in water has no strong, clear peak between 0.5 and 5 eV, but rises to 49 μm² per μm³ by 5 eV. The sphere's plasmon needs ε₁ near −3.5 and a small ε₂.", "From 5.89 eV to 7.33 eV, ε₁ is negative for one polarisation and positive for another, and that is the widest of several such stretches. But to count as hyperbolic it has to be larger in size than ε₂ in both, and no such range is 0.05 eV wide. Within that stretch it comes nearest at 7.08 eV, where ε is 0.65 + 8.1i across c and −0.75 + 7.5i along c.", "The remaining notes are on the crystal's structure and ground state.", "Learned potentials relaxed some other structures of this formula and put them higher, and DFT didn't calculate them, so one may still be lower."]}, "run_times": {"this_property": ["r²SCAN single point with independent-particle optics (16 atoms, 245 k-points, 216 bands, k·p interpolation between the k-points): 2.1 min on 4 vCPUs (AMD EPYC)."]}}